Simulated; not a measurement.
{"material": "amorphous Be₀.₈Al₀.₂O₁.₁ on monolayer MoS₂", "family": "amorphous insulators on monolayer channels", "design": {"channel": "MoS2", "host": "Be", "guest": "Al", "share": 0.2, "nitrogen": 0}, "what": "one periodic stack of amorphous Be₀.₈Al₀.₂O₁.₁ and monolayer MoS₂, with two interfaces", "formula": "Al16Be64Mo12H8O92S24", "method": "A stack is periodic, with one perfect trigonal prismatic sheet of 12 formula units between the two faces of a film of the insulator. The film was melted and quenched alone by the learned potential PET-MAD, with every mass set to 25 u, and four hydrogens on each face, which extra anions balance (two H₂O in an oxide). Restraints kept it within 21 Å, the anions apart, and each hydrogen on an anion near its face. That potential, with D3's dispersion, laid the sheet on the film and set the stack's height. Then r²SCAN+rVV10 relaxed its atoms for up to about eight steps at Γ, and r²SCAN at one other k-point lined up the sheet and the film's middle by the potentials at their atoms. The insulator's edges are medians over 6 cells of the glass alone, which PET-MAD quenched and r²SCAN relaxed. They are from PBE0 with 1/ε∞ of exact exchange, in one snapshot of PET-MAD's zero-point and 300 K vibrations. The sheet is cut from the 2H crystal, as r²SCAN+rVV10 relaxes that. Its edges are the free sheet's in HSE06, each moved as spin–orbit coupling moves r²SCAN's. The code is our DFT code, but for the crystal, the spin–orbit shifts and the glass's ε∞, which are VASP's.", "check_against_measurements": {"summary": "This method failed its check, against 20 barriers for holes by photoemission on MoS₂ and WS₂ of one or more layers. A change of insulator was 1.31 eV off (root mean square), where 0.5 was allowed and predicting no change gives 1.28. The values were 1.0 eV off, and the worst, one each of TiO₂ and ZnO, 2.5 eV. Three changes of channel on silica were 0.95 eV off, against 0.57. Six conduction edges by internal photoemission were from 0.4 eV too low to 1.4 eV too high. These figures are from before hydrogen was tethered to the anions in the melt. The channel's gap, which the barrier for electrons subtracts, is unchecked, as are the density, the permittivity and the bonds.", "properties": {}}, "caveats": ["The barriers rest on the dipoles of the film's faces, which the potential and the assumed amount of hydrogen set, and the standard errors leave that out. The potential feels no long-range field, and nothing keeps a film unpolarised. So a stack's barriers are for the film's middle, between faces whose own can differ by 2 eV. An insulator that is grown on a sheet may meet it quite differently, and its screening of the sheet's gap isn't included.", "A stack has a gap if r²SCAN gives it over 0.3 eV at its one k-point. The others are averaged in, and the mean is unsound if they are the majority.", "By our own rule, a cell is partly crystallised if its cations' strongest Bragg peak is over half a perfect crystal's. Glassy ones have 0.15 to 0.4 of it, and some lie between.", "The hybrid's gaps of these glasses can miss those of real films by about 2 eV either way. Silica's is 9.9 eV against a measured 8.9 (Afanas'ev and Stesmans, 2000).", "The quick quench leaves defects in some films, such as molecules of water, or silicon with under four anions."], "this_stack": {"electron_barrier_ev": 3.103, "hole_barrier_ev": 2.809, "r2scan_gap_at_one_k_point_ev": 2.064}, "mean_of_all_stacks": {"electron_barrier_ev": 3.667, "hole_barrier_ev": 2.246, "percent_with_a_gap": 100.0}, "partly_crystallised": false, "strongest_bragg_peak_of_the_cations": 0.178, "closest_pair_across_without_hydrogen": {"atoms": "S–Be", "angstrom": 2.67}, "hydrogens_on_no_anion": 0, "oxygens_with_two_or_more_hydrogens": 1, "quench_ps": 14.7, "structure_from_learned_potential": {"lattice_angstrom": [[11.0, 0.0, 0.0], [-5.5, 9.526, 0.0], [0.0, 0.0, 24.335]], "sites_fractional": [["Mo", 0.1472, 0.6421, 0.0721], ["S", 0.8144, 0.3088, 0.0081], ["S", 0.8154, 0.3097, 0.136], ["Mo", 0.3143, 0.9748, 0.0727], ["S", 0.9813, 0.6424, 0.0084], ["S", 0.981, 0.6414, 0.1365], ["Mo", 0.1469, 0.1409, 0.0709], ["S", 0.8149, 0.8085, 0.0091], ["S", 0.8131, 0.8081, 0.1356], ["Mo", 0.3142, 0.4758, 0.0708], ["S", 0.9805, 0.1425, 0.0076], ["S", 0.9822, 0.1429, 0.1356], ["Mo", 0.4808, 0.809, 0.0715], ["S", 0.1468, 0.476, 0.0076], ["S", 0.1483, 0.4756, 0.1355], ["Mo", 0.4815, 0.3091, 0.0714], ["S", 0.1477, 0.9726, 0.0089], ["S", 0.1478, 0.9764, 0.1363], ["Mo", 0.6476, 0.6417, 0.0713], ["S", 0.3144, 0.3085, 0.0068], ["S", 0.3122, 0.3083, 0.1337], ["Mo", 0.8148, 0.9761, 0.0722], ["S", 0.4817, 0.6428, 0.007], ["S", 0.4819, 0.6424, 0.1346], ["Mo", 0.6482, 0.1434, 0.0725], ["S", 0.3134, 0.8091, 0.008], ["S", 0.3145, 0.8082, 0.1361], ["Mo", 0.8153, 0.4758, 0.0718], ["S", 0.4804, 0.1408, 0.0085], ["S", 0.4813, 0.1434, 0.1362], ["Mo", 0.9814, 0.8076, 0.0726], ["S", 0.6489, 0.4759, 0.0075], ["S", 0.649, 0.4768, 0.1351], ["Mo", 0.981, 0.309, 0.0718], ["S", 0.6482, 0.9777, 0.009], ["S", 0.6476, 0.9762, 0.136], ["Be", 0.0486, 0.1952, 0.2998], ["Be", 0.4511, 0.5721, 0.5587], ["O", 0.3592, 0.1895, 0.4018], ["O", 0.8503, 0.8695, 0.3607], ["Be", 0.8914, 0.2693, 0.8311], ["Be", 0.3752, 0.3014, 0.4423], ["Be", 0.3526, 0.1357, 0.5162], ["O", 0.794, 0.7653, 0.7775], ["O", 0.8951, 0.5349, 0.8725], ["O", 0.1598, 0.095, 0.9002], ["O", 0.2609, 0.9872, 0.8317], ["Be", 0.448, 0.1173, 0.4238], ["O", 0.265, 0.4519, 0.5609], ["Be", 0.5117, 0.8033, 0.8645], ["O", 0.2367, 0.4606, 0.6793], ["Be", 0.1041, 0.7957, 0.3783], ["O", 0.1915, 0.2349, 0.7377], ["Be", 0.2178, 0.3055, 0.6825], ["Be", 0.0308, 0.5233, 0.8767], ["Be", 0.5972, 0.0812, 0.8694], ["Be", 0.2782, 0.6299, 0.3561], ["O", 0.466, 0.4591, 0.4272], ["O", 0.7579, 0.1273, 0.8855], ["O", 0.127, 0.6432, 0.6987], ["O", 0.9663, 0.2096, 0.7934], ["Al", 0.8567, 0.3109, 0.6347], ["Al", 0.7764, 0.3063, 0.4104], ["O", 0.395, 0.571, 0.2556], ["O", 0.5843, 0.6273, 0.3334], ["O", 0.0554, 0.1348, 0.5473], ["O", 0.9423, 0.3004, 0.5725], ["O", 0.6657, 0.0391, 0.5261], ["O", 0.6411, 0.1986, 0.2856], ["O", 0.8631, 0.5334, 0.5084], ["O", 0.0344, 0.9732, 0.6389], ["Al", 0.3405, 0.3421, 0.7846], ["O", 0.3236, 0.2567, 0.5026], ["O", 0.2654, 0.6558, 0.6034], ["Be", 0.8922, 0.5609, 0.3347], ["O", 0.0361, 0.0042, 0.8013], ["O", 0.5149, 0.5137, 0.7946], ["Be", 0.2879, 0.5298, 0.6208], ["Be", 0.8895, 0.9231, 0.7675], ["Be", 0.8053, 0.6904, 0.6493], ["O", 0.0964, 0.7591, 0.4433], ["O", 0.45, 0.4046, 0.7015], ["Al", 0.0567, 0.978, 0.567], ["O", 0.9794, 0.8128, 0.5363], ["Be", 0.3249, 0.257, 0.2717], ["O", 0.9079, 0.4365, 0.2972], ["Be", 0.8815, 0.6919, 0.7572], ["O", 0.4245, 0.6899, 0.5287], ["O", 0.7645, 0.6069, 0.5954], ["Be", 0.7596, 0.2888, 0.7383], ["O", 0.4443, 0.3721, 0.2366], ["Be", 0.7501, 0.7944, 0.8949], ["O", 0.6365, 0.8366, 0.9003], ["Be", 0.6175, 0.4853, 0.5787], ["O", 0.1815, 0.5103, 0.3179], ["Be", 0.7664, 0.9858, 0.8959], ["Al", 0.939, 0.4198, 0.5207], ["O", 0.2082, 0.2977, 0.8346], ["O", 0.3521, 0.1474, 0.3011], ["Be", 0.2516, 0.4514, 0.2804], ["O", 0.8234, 0.6409, 0.3031], ["O", 0.6744, 0.1886, 0.6219], ["O", 0.4219, 0.6754, 0.8303], ["Be", 0.195, 0.7123, 0.6413], ["O", 0.8898, 0.6654, 0.6939], ["Be", 0.5879, 0.2552, 0.6472], ["Be", 0.6974, 0.626, 0.8149], ["O", 0.1159, 0.5506, 0.5036], ["O", 0.1839, 0.5036, 0.7823], ["O", 0.0445, 0.7621, 0.7832], ["Be", 0.1182, 0.3746, 0.8245], ["O", 0.2405, 0.0349, 0.56], ["Be", 0.0612, 0.5413, 0.3127], ["Be", 0.5228, 0.491, 0.3694], ["O", 0.8783, 0.0148, 0.7206], ["Be", 0.668, 0.5567, 0.3104], ["O", 0.548, 0.5283, 0.5312], ["O", 0.477, 0.0562, 0.7661], ["O", 0.2594, 0.2594, 0.6278], ["O", 0.5244, 0.168, 0.8718], ["O", 0.8267, 0.0222, 0.4415], ["O", 0.1729, 0.6595, 0.8696], ["Al", 0.1523, 0.8, 0.8469], ["Be", 0.4236, 0.9169, 0.7952], ["Be", 0.2766, 0.0557, 0.3583], ["Be", 0.0176, 0.9582, 0.8739], ["O", 0.7561, 0.799, 0.6553], ["Be", 0.8606, 0.7941, 0.3085], ["Be", 0.0101, 0.9882, 0.3603], ["O", 0.7418, 0.6588, 0.8777], ["O", 0.4639, 0.5915, 0.6248], ["O", 0.8454, 0.722, 0.4472], ["O", 0.3951, 0.9038, 0.5509], ["Be", 0.9034, 0.1608, 0.7351], ["O", 0.2036, 0.8502, 0.6272], ["O", 0.4206, 0.7599, 0.337], ["Be", 0.2478, 0.5815, 0.5384], ["Be", 0.412, 0.2917, 0.6484], ["Be", 0.4821, 0.6342, 0.7826], ["Be", 0.2815, 0.9219, 0.5739], ["O", 0.8378, 0.0542, 0.6151], ["O", 0.0269, 0.1351, 0.3589], ["Al", 0.2323, 0.2782, 0.5568], ["Al", 0.5816, 0.4027, 0.7496], ["Be", 0.8765, 0.9623, 0.6594], ["Al", 0.6701, 0.0353, 0.5975], ["O", 0.0132, 0.3786, 0.8681], ["O", 0.0237, 0.8155, 0.8872], ["O", 0.2005, 0.2919, 0.2774], ["Be", 0.7743, 0.1048, 0.4804], ["Al", 0.8265, 0.2531, 0.2983], ["O", 0.9297, 0.4894, 0.6278], ["Be", 0.1406, 0.951, 0.7833], ["O", 0.6598, 0.8763, 0.2652], ["O", 0.6559, 0.3221, 0.7073], ["O", 0.919, 0.9179, 0.264], ["O", 0.866, 0.2611, 0.7034], ["O", 0.5048, 0.9345, 0.8493], ["O", 0.5038, 0.8987, 0.4523], ["Be", 0.0904, 0.1712, 0.7915], ["O", 0.2645, 0.6746, 0.414], ["O", 0.5431, 0.3458, 0.6099], ["Be", 0.9009, 0.1262, 0.3905], ["Be", 0.4154, 0.79, 0.5787], ["Be", 0.812, 0.983, 0.264], ["Be", 0.8692, 0.6486, 0.55], ["Be", 0.2675, 0.649, 0.8177], ["Be", 0.1515, 0.6567, 0.4545], ["Be", 0.5014, 0.9948, 0.5034], ["O", 0.7466, 0.5227, 0.7855], ["Be", 0.9453, 0.1618, 0.5756], ["O", 0.8798, 0.949, 0.8925], ["O", 0.2857, 0.7835, 0.782], ["Be", 0.1764, 0.5311, 0.7222], ["O", 0.8353, 0.4864, 0.3984], ["Be", 0.3838, 0.07, 0.7244], ["O", 0.1154, 0.9395, 0.3626], ["O", 0.3644, 0.9795, 0.3796], ["Be", 0.5493, 0.5708, 0.4712], ["Al", 0.583, 0.7555, 0.6598], ["O", 0.0621, 0.6686, 0.3394], ["O", 0.8438, 0.2216, 0.3686], ["Al", 0.203, 0.9994, 0.6577], ["Be", 0.9925, 0.7847, 0.4747], ["Be", 0.8112, 0.4534, 0.822], ["Al", 0.7763, 0.8351, 0.4264], ["O", 0.8386, 0.2758, 0.4732], ["Be", 0.8408, 0.5745, 0.4477], ["Be", 0.1678, 0.7746, 0.7436], ["Be", 0.8872, 0.67, 0.8843], ["O", 0.5814, 0.4113, 0.3355], ["O", 0.4382, 0.2556, 0.7876], ["Be", 0.5141, 0.7785, 0.4785], ["O", 0.4912, 0.6722, 0.7205], ["Be", 0.4232, 0.5285, 0.687], ["O", 0.5448, 0.8688, 0.6232], ["O", 0.8976, 0.152, 0.2699], ["O", 0.2156, 0.953, 0.7264], ["O", 0.3923, 0.1364, 0.6671], ["O", 0.5993, 0.2093, 0.3952], ["Al", 0.4009, 0.8494, 0.3942], ["Be", 0.4223, 0.1195, 0.8165], ["O", 0.4542, 0.1043, 0.4869], ["Al", 0.5284, 0.7264, 0.2942], ["Al", 0.5201, 0.2316, 0.3347], ["O", 0.7926, 0.3138, 0.8007], ["O", 0.6088, 0.7284, 0.4535], ["Be", 0.9641, 0.5885, 0.6743], ["H", 0.4357, 0.5152, 0.2398], ["H", 0.5875, 0.1114, 0.2659], ["H", 0.9543, 0.905, 0.2297], ["H", 0.5189, 0.3564, 0.2256], ["H", 0.2283, 0.0722, 0.8838], ["H", 0.8, 0.1956, 0.915], ["H", 0.1812, 0.1856, 0.882], ["H", 0.569, 0.2654, 0.8811]]}, "structure_after_r2scan": {"lattice_angstrom": [[11.0, 0.0, 0.0], [-5.5, 9.526, 0.0], [0.0, 0.0, 24.335]], "sites_fractional": [["Mo", 0.0997, 0.6369, 0.0708], ["S", 0.7659, 0.3031, 0.006], ["S", 0.7664, 0.3037, 0.1347], ["Mo", 0.266, 0.9697, 0.0716], ["S", 0.9332, 0.6378, 0.0067], ["S", 0.9324, 0.6348, 0.1354], ["Mo", 0.0991, 0.1364, 0.0702], ["S", 0.7678, 0.8019, 0.0076], ["S", 0.7638, 0.8023, 0.1348], ["Mo", 0.2659, 0.4702, 0.0697], ["S", 0.9331, 0.137, 0.0061], ["S", 0.9325, 0.1363, 0.1343], ["Mo", 0.4326, 0.8036, 0.07], ["S", 0.0989, 0.4708, 0.0061], ["S", 0.1, 0.4697, 0.1347], ["Mo", 0.4322, 0.3033, 0.0702], ["S", 0.0982, 0.9672, 0.0082], ["S", 0.0994, 0.9709, 0.1359], ["Mo", 0.5987, 0.6359, 0.0697], ["S", 0.2655, 0.303, 0.0057], ["S", 0.2653, 0.3037, 0.1337], ["Mo", 0.7656, 0.9699, 0.0702], ["S", 0.4325, 0.6369, 0.0052], ["S", 0.4328, 0.6369, 0.1334], ["Mo", 0.599, 0.137, 0.0707], ["S", 0.2656, 0.8044, 0.0064], ["S", 0.2668, 0.8026, 0.1352], ["Mo", 0.7666, 0.4702, 0.07], ["S", 0.4309, 0.1353, 0.0067], ["S", 0.4333, 0.1382, 0.1351], ["Mo", 0.9328, 0.8023, 0.0719], ["S", 0.5991, 0.4691, 0.0055], ["S", 0.6007, 0.4708, 0.1333], ["Mo", 0.9329, 0.3035, 0.0704], ["S", 0.5985, 0.9712, 0.0064], ["S", 0.599, 0.9701, 0.1346], ["Be", 0.0501, 0.1933, 0.2994], ["Be", 0.4619, 0.5734, 0.5586], ["O", 0.3652, 0.1891, 0.402], ["O", 0.8551, 0.8697, 0.3602], ["Be", 0.9106, 0.2788, 0.828], ["Be", 0.383, 0.301, 0.443], ["Be", 0.3645, 0.1376, 0.5181], ["O", 0.807, 0.7691, 0.779], ["O", 0.9071, 0.5366, 0.8734], ["O", 0.1761, 0.0963, 0.9014], ["O", 0.274, 0.9898, 0.8322], ["Be", 0.4542, 0.1163, 0.4239], ["O", 0.2758, 0.4523, 0.5616], ["Be", 0.524, 0.8079, 0.8659], ["O", 0.2495, 0.4625, 0.6802], ["Be", 0.1093, 0.7937, 0.3784], ["O", 0.2103, 0.2421, 0.7403], ["Be", 0.2335, 0.3087, 0.6843], ["Be", 0.0433, 0.5263, 0.8775], ["Be", 0.6089, 0.0833, 0.8729], ["Be", 0.2842, 0.6305, 0.3546], ["O", 0.4716, 0.4585, 0.4272], ["O", 0.7664, 0.1253, 0.8886], ["O", 0.1381, 0.6438, 0.6999], ["O", 0.9776, 0.2102, 0.7927], ["Al", 0.8686, 0.3149, 0.6344], ["Al", 0.7817, 0.3069, 0.4106], ["O", 0.4017, 0.565, 0.2561], ["O", 0.5909, 0.6298, 0.3347], ["O", 0.067, 0.1364, 0.5478], ["O", 0.9533, 0.3024, 0.5723], ["O", 0.673, 0.0381, 0.526], ["O", 0.6423, 0.1971, 0.2862], ["O", 0.8737, 0.5347, 0.5084], ["O", 0.0455, 0.9736, 0.6391], ["Al", 0.3549, 0.3464, 0.7887], ["O", 0.3342, 0.2568, 0.5036], ["O", 0.2749, 0.6553, 0.6036], ["Be", 0.898, 0.5607, 0.3345], ["O", 0.0495, 0.0082, 0.8023], ["O", 0.5243, 0.5169, 0.7951], ["Be", 0.2988, 0.5307, 0.6215], ["Be", 0.9025, 0.927, 0.7687], ["Be", 0.8157, 0.6921, 0.6497], ["O", 0.1048, 0.7584, 0.4433], ["O", 0.4685, 0.4096, 0.7], ["Al", 0.067, 0.9791, 0.5674], ["O", 0.9914, 0.8137, 0.5366], ["Be", 0.3225, 0.2492, 0.2705], ["O", 0.9113, 0.4349, 0.2971], ["Be", 0.8943, 0.696, 0.758], ["O", 0.4338, 0.6898, 0.5281], ["O", 0.7755, 0.608, 0.5959], ["Be", 0.7721, 0.2912, 0.7378], ["O", 0.4364, 0.3568, 0.2317], ["Be", 0.7614, 0.7961, 0.8978], ["O", 0.6483, 0.84, 0.9017], ["Be", 0.6289, 0.486, 0.578], ["O", 0.1864, 0.5089, 0.3172], ["Be", 0.7794, 0.9886, 0.898], ["Al", 0.9486, 0.42, 0.5199], ["O", 0.2206, 0.3013, 0.8374], ["O", 0.3533, 0.1445, 0.3016], ["Be", 0.2555, 0.4481, 0.2799], ["O", 0.8288, 0.6413, 0.3037], ["O", 0.6872, 0.1909, 0.6215], ["O", 0.436, 0.6816, 0.8305], ["Be", 0.203, 0.7101, 0.6416], ["O", 0.9005, 0.6676, 0.6948], ["Be", 0.5991, 0.2558, 0.6466], ["Be", 0.7106, 0.6299, 0.8162], ["O", 0.1261, 0.5498, 0.5029], ["O", 0.1989, 0.5075, 0.7836], ["O", 0.0571, 0.7654, 0.7837], ["Be", 0.1383, 0.3835, 0.8274], ["O", 0.252, 0.0366, 0.5623], ["Be", 0.0652, 0.5389, 0.3124], ["Be", 0.5242, 0.4903, 0.3688], ["O", 0.8915, 0.0163, 0.7207], ["Be", 0.674, 0.5587, 0.3121], ["O", 0.5591, 0.53, 0.531], ["O", 0.49, 0.0595, 0.7666], ["O", 0.2714, 0.2606, 0.6292], ["O", 0.5378, 0.1718, 0.8731], ["O", 0.8342, 0.0227, 0.4413], ["O", 0.1857, 0.6626, 0.8698], ["Al", 0.1635, 0.8026, 0.8477], ["Be", 0.4358, 0.9207, 0.7964], ["Be", 0.2812, 0.054, 0.3589], ["Be", 0.0302, 0.9601, 0.8759], ["O", 0.7663, 0.8005, 0.6553], ["Be", 0.866, 0.7948, 0.3081], ["Be", 0.0149, 0.9878, 0.3602], ["O", 0.7534, 0.6609, 0.8793], ["O", 0.4757, 0.5944, 0.6248], ["O", 0.8561, 0.725, 0.4473], ["O", 0.4002, 0.8999, 0.5496], ["Be", 0.9145, 0.1616, 0.7346], ["O", 0.2133, 0.849, 0.6278], ["O", 0.4258, 0.7607, 0.3348], ["Be", 0.257, 0.5801, 0.5382], ["Be", 0.426, 0.2947, 0.6483], ["Be", 0.4942, 0.6387, 0.7826], ["Be", 0.2887, 0.9191, 0.574], ["O", 0.8487, 0.055, 0.6149], ["O", 0.0314, 0.1345, 0.3585], ["Al", 0.2437, 0.2792, 0.558], ["Al", 0.594, 0.405, 0.7492], ["Be", 0.8886, 0.9634, 0.6595], ["Al", 0.6812, 0.0365, 0.5973], ["O", 0.0263, 0.3813, 0.8683], ["O", 0.0356, 0.8169, 0.8882], ["O", 0.201, 0.288, 0.2766], ["Be", 0.7814, 0.1047, 0.4803], ["Al", 0.8279, 0.251, 0.2983], ["O", 0.9432, 0.4937, 0.6284], ["Be", 0.1544, 0.9558, 0.7838], ["O", 0.6657, 0.8723, 0.2635], ["O", 0.6691, 0.325, 0.707], ["O", 0.9265, 0.9195, 0.2636], ["O", 0.8781, 0.2626, 0.7029], ["O", 0.5152, 0.9381, 0.851], ["O", 0.5124, 0.899, 0.4511], ["Be", 0.1035, 0.1753, 0.7925], ["O", 0.2726, 0.6748, 0.4128], ["O", 0.5537, 0.3447, 0.6082], ["Be", 0.9058, 0.1261, 0.3902], ["Be", 0.4242, 0.7895, 0.5784], ["Be", 0.817, 0.9819, 0.2628], ["Be", 0.8817, 0.6493, 0.5509], ["Be", 0.2815, 0.6547, 0.818], ["Be", 0.1619, 0.6575, 0.4545], ["Be", 0.5085, 0.9934, 0.5028], ["O", 0.7567, 0.5248, 0.7866], ["Be", 0.9569, 0.1637, 0.5759], ["O", 0.893, 0.951, 0.8955], ["O", 0.2989, 0.7869, 0.7818], ["Be", 0.1897, 0.5329, 0.7231], ["O", 0.8403, 0.4868, 0.3982], ["Be", 0.3964, 0.0701, 0.7242], ["O", 0.1197, 0.9379, 0.3634], ["O", 0.3714, 0.9797, 0.3794], ["Be", 0.5574, 0.5707, 0.4709], ["Al", 0.5937, 0.759, 0.6596], ["O", 0.0678, 0.6673, 0.339], ["O", 0.8469, 0.2204, 0.3685], ["Al", 0.2158, 0.0013, 0.6572], ["Be", 0.0033, 0.7873, 0.4748], ["Be", 0.8221, 0.4559, 0.8227], ["Al", 0.7843, 0.8356, 0.4264], ["O", 0.8454, 0.276, 0.4731], ["Be", 0.8506, 0.5767, 0.4477], ["Be", 0.1798, 0.7769, 0.7439], ["Be", 0.8987, 0.6712, 0.8865], ["O", 0.58, 0.4102, 0.333], ["O", 0.4537, 0.2614, 0.7893], ["Be", 0.5224, 0.7788, 0.4776], ["O", 0.5032, 0.6752, 0.7205], ["Be", 0.4386, 0.5311, 0.6872], ["O", 0.5537, 0.8706, 0.6228], ["O", 0.8995, 0.1505, 0.2699], ["O", 0.2282, 0.9569, 0.7265], ["O", 0.4059, 0.1379, 0.6672], ["O", 0.605, 0.2128, 0.3952], ["Al", 0.4093, 0.8499, 0.393], ["Be", 0.4371, 0.1243, 0.8171], ["O", 0.4621, 0.1039, 0.4871], ["Al", 0.5336, 0.7244, 0.2932], ["Al", 0.5213, 0.2308, 0.3353], ["O", 0.8078, 0.319, 0.8], ["O", 0.6167, 0.7279, 0.4529], ["Be", 0.975, 0.5906, 0.6755], ["H", 0.4388, 0.5056, 0.2403], ["H", 0.5879, 0.1141, 0.2642], ["H", 0.9711, 0.9135, 0.2304], ["H", 0.5203, 0.3512, 0.2288], ["H", 0.2428, 0.073, 0.883], ["H", 0.8219, 0.2037, 0.913], ["H", 0.1964, 0.1875, 0.8843], ["H", 0.5808, 0.2685, 0.8836]]}, "definitions": "The barrier for holes is the channel's valence edge less the insulator's, and that for electrons is the insulator's conduction edge less the channel's. By our own rule, the glass's valence edge passes over one filled level for every 20 anions, which in oxides usually puts it 0.2 to 0.7 eV under the highest, and with nitrogen can put it further. Its conduction edge passes over up to as many empty levels that are spread over fewer than ten atoms.", "run_times": ["r²SCAN and HSE06 on the channel in our DFT code, 2 runs (3 to 12 atoms): 8 to 30 s each on 16 vCPUs (AMD EPYC, Intel Xeon).", "melt, quench and vibrations of the glass with PET-MAD, 6 runs (147 atoms): 2,526 to 6,368 s each on 4 vCPUs (AMD EPYC).", "r²SCAN relaxation of the glass in our DFT code, 6 runs (147 atoms): 114 to 233 s each on 16 vCPUs (AMD EPYC).", "levels of the glass in our DFT code, once with HSE06 and twice with dielectric-dependent PBE0, 6 runs (147 atoms): 139 to 283 s each on 16 vCPUs (AMD EPYC, Intel Xeon).", "melt and quench of the film with PET-MAD, 16 runs (180 atoms): 2,249 to 5,730 s each on 4 vCPUs (AMD EPYC, Intel Xeon).", "relaxation of the sheet on the film with PET-MAD and D3, 16 runs (216 atoms): 363 to 1,248 s each on 4 vCPUs (AMD EPYC).", "r²SCAN+rVV10 relaxation of the stack in our DFT code, 16 runs (216 atoms): 49 to 238 s each on 16 vCPUs (AMD EPYC, Intel Xeon)."]}